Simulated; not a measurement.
{"formula": "GaRhSe3", "space_group": "Pnma", "property": "lattice thermal conductivity", "of": {"temperature_K": 300}, "method": {"name": "the phonons' Boltzmann equation with three-phonon, four-phonon and isotope scattering, and wave-like tunnelling between branches, on forces from r²SCAN+rVV10", "program": "The DFT code, phono3py 4.13 and FourPhonon 1.3, with our own scripts for the force constants", "known_error": "In our test of r²SCAN near 300 K on 44 crystals that are bonded in three dimensions, it lay typically 13% above single crystals' measured values and 50% above polycrystals', and one in ten was off by a factor of 2."}, "notes": ["The conductivity is a mean over directions, for the perfect lattice as it is at 0 K, whether or not that survives to this temperature.", "The force constants were fitted to the forces in 70 randomly displaced supercells, with Born charges found by perturbation theory with r²SCAN.", "The strongest bonds set the cubic forces' share, which says little of a loosely held atom.", "The carriers' medians are weighted by the heat that each mode carries, and that of the free path needn't be the product of the other two. These medians follow whichever modes still carry the heat, so more scattering can raise them.", "The carriers' speed along a direction is only its part that way, and the figures that name no direction are of the mean.", "Branches are counted from the lowest at each wavevector.", "The phonons' mesh has 325 wavevectors, and a listed mode's share of the heat is that of all its equivalent wavevectors together. The modes nearest Γ also stand for the longer waves that the mesh misses, so their shares, and those of the lowest frequencies, depend on the mesh.", "Tunnelling between branches is in the conductivity, and is left out of the shares of the heat and of the medians.", "The grains' walls are taken to scatter every phonon. The values by axis within one grain include tunnelling.", "The crystal is taken as perfectly ordered, and any mixing of its elements on one kind of site, as in a solid solution, would usually lower the conductivity, and greatly if their masses differ widely.", "An element's sites are numbered in the order in which the structure lists them.", "Wavevectors q are in the reciprocal axes of the conventional cell.", "The remaining notes are on the crystal's structure and ground state.", "The gap in r²SCAN+rVV10 is typically 20 to 30% too narrow, by our tests."], "values": {"conductivity_W_per_m_K": 10, "conductivity_by_axis_W_per_m_K": {"a": 4.8, "b": 21, "c": 5.2}, "isotopically_pure_conductivity_W_per_m_K": 11, "conductivity_in_100_nm_grains_W_per_m_K": 5.6, "conductivity_by_axis_within_one_100_nm_grain_W_per_m_K": {"a": 2.1, "b": 12, "c": 2.4}, "frequency_below_which_heat_is_carried_in_100_nm_grains_cm-1": {"50%": 63, "90%": 107}, "percent_of_heat_by_the_lowest_three_branches_in_100_nm_grains": 33, "lattice_thermal_diffusivity_mm2_per_s": 6.3, "isochoric_heat_capacity_MJ_per_m3_K": 1.65, "heat_carriers": {"median_free_path_nm": 73, "median_speed_km_per_s": 1.9, "median_lifetime_ps": 35, "percent_of_heat_capacity_that_carries_half_the_heat": 2.4}, "heat_carriers_along_the_best_direction": {"median_speed_km_per_s": 1.8, "median_lifetime_ps": 27, "percent_of_heat_capacity_that_carries_half_the_heat": 2.5}, "heat_carriers_along_the_worst_direction": {"median_speed_km_per_s": 1.3, "median_lifetime_ps": 91, "percent_of_heat_capacity_that_carries_half_the_heat": 0.27}, "frequency_below_which_heat_is_carried_cm-1": {"50%": 45, "90%": 93}, "percent_of_heat_by_frequency_cm-1": {"0 to 20": 18, "20 to 40": 27, "40 to 60": 16, "60 to 80": 21, "80 to 100": 10, "100 to 120": 5, "over 120": 3}, "percent_of_heat_by_branch": {"1": 20, "2": 17, "3": 8, "4": 13, "5": 6, "6": 5, "7 to 60": 30}, "modes_that_carry_the_most_heat": [{"branch": 4, "at": "q = (0, 1/13, 0)", "equivalent_wavevectors": 2, "frequency_cm-1": 31, "speed_km_per_s": 4.4, "lifetime_ps": 110, "percent_of_heat": 2.5}, {"branch": 4, "at": "q = (0, 1/13, 1/5)", "equivalent_wavevectors": 4, "frequency_cm-1": 34, "speed_km_per_s": 4.0, "lifetime_ps": 69, "percent_of_heat": 1.9}, {"branch": 2, "at": "q = (0, 0, 1/5)", "equivalent_wavevectors": 2, "frequency_cm-1": 12, "speed_km_per_s": 2.1, "lifetime_ps": 520, "percent_of_heat": 1.8}, {"branch": 1, "at": "q = (1/5, 1/13, 1/5)", "equivalent_wavevectors": 8, "frequency_cm-1": 16, "speed_km_per_s": 1.7, "lifetime_ps": 160, "percent_of_heat": 1.6}, {"branch": 2, "at": "q = (1/5, 0, 0)", "equivalent_wavevectors": 2, "frequency_cm-1": 14, "speed_km_per_s": 2.1, "lifetime_ps": 300, "percent_of_heat": 1.5}, {"branch": 4, "at": "q = (1/5, 1/13, 0)", "equivalent_wavevectors": 4, "frequency_cm-1": 36, "speed_km_per_s": 3.7, "lifetime_ps": 58, "percent_of_heat": 1.5}, {"branch": 4, "at": "q = (1/5, 1/13, 1/5)", "equivalent_wavevectors": 8, "frequency_cm-1": 38, "speed_km_per_s": 3.1, "lifetime_ps": 49, "percent_of_heat": 1.5}, {"branch": 1, "at": "q = (0, 0, 1/5)", "equivalent_wavevectors": 2, "frequency_cm-1": 9, "speed_km_per_s": 1.7, "lifetime_ps": 590, "percent_of_heat": 1.4}], "heat_capacity_weighted_anharmonic_linewidth_percent_of_frequency": 0.58, "cubic_forces_at_classical_thermal_displacements_percent_of_harmonic": 16, "four_phonon_percent_of_heat_carrying_phonons_scattering": 5, "tunnelling_percent_of_conductivity": 1}, "structure": {"cell": {"a": 10.032, "b": 3.766, "c": 12.448}, "sites": [["Ga", "4c", 0.236, 0.25, 0.2031], ["Rh", "4c", 0.407, 0.25, 0.8916], ["Se", "4c", 0.2617, 0.25, 0.3938], ["Se", "4c", 0.4123, 0.25, 0.6867], ["Se", "4c", 0.4323, 0.25, 0.0902]], "relaxed_in": "r²SCAN+rVV10", "starting_structure": "a calculated one from the Alexandria database"}, "ground_state": {"method": "r²SCAN+rVV10", "program": "dft", "energy_above_hull_meV_per_atom": 9, "magnetic_order": "none"}, "notes_on_the_results": {"notes": ["The conductivity would be 6% higher without four-phonon scattering, and 6% lower in the relaxation-time approximation.", "Our own correction for the longest sound waves, which phono3py's mesh samples poorly, gives 10% of the conductivity.", "By the fitted force constants, the lowest optical mode at Γ is 22 cm⁻¹, with 57% of its kinetic energy on Se (28% on Se2 and 22% on Se1), 30% on Ga and 12% on Rh; and the lowest mode of the waves that double the cell, at q = (1/2, 0, 1/2), is 22 cm⁻¹, with 59% of its kinetic energy on Se (23% on Se3 and 18% on Se1), 29% on Rh and 13% on Ga. Under 40 cm⁻¹ the fit can be off by tens of cm⁻¹, and can hide a weak instability. A mode can be low because its atoms are heavy, so these shares needn't show which atom is held most loosely.", "A separate calculation of its harmonic spectrum, by frozen waves, found no imaginary mode at its own wavevectors."]}, "run_times": {"this_property": ["Drawing of randomly displaced supercells: 1 s on 4 vCPUs (AMD EPYC).", "r²SCAN+rVV10 single point, 74 runs: from 13 s (60 atoms, 2×2×2 k-mesh) to 3.1 min (100 atoms, 12 k-points) on 16 vCPUs, summing to 70 min.", "r²SCAN DFPT permittivity and Born charges with their ground state (20 atoms, 60 k-points, further k-points of its own for the field's response): 2.8 min on 16 vCPUs (Intel Xeon).", "phono3py and FourPhonon, phonon Boltzmann transport with three-phonon scattering and randomly sampled four-phonon processes, after a fit of force constants to given forces (20 atoms, 325 three-phonon q-points): 3.6 min on 16 vCPUs (AMD EPYC).", "Together these used 20 vCPU-hours."]}}